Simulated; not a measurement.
{"formula": "KYCoBr6", "space_group": "C2", "property": "refractive index and optical absorption", "method": {"name": "r²SCAN+U+rVV10 by independent particles, moved to HSE06's gap, without excitons, local fields, phonons or spin–orbit coupling", "program": "dft", "known_error": "We have no test on magnets, and in our tests on 54 other crystals with direct gaps over 1.2 eV, it missed the refractive index measured below the gap by 3% on average."}, "notes": ["In a magnet one shift for all transitions is crude, and those within an ion's own shell, which colour many such crystals, are missing.", "The onsets share the error of HSE06's gap. In our tests on 44 magnetic insulators of 3d metals, HSE06 missed the measured gap, mostly an edge of absorption, by 0.7 eV on average, and was usually too wide.", "The remaining notes are on the crystal's structure and ground state.", "The crystal's structure is within 0.1 Å of space group P312.", "In our tests on five chlorides and bromides, the gap in r²SCAN with a U was up to 1.5 eV too narrow.", "r²SCAN+U+rVV10 can choose the wrong magnetic order, or give one to a crystal that really has none.", "With a U, an order of the d orbitals can distort a crystal far more than it really does."], "caution": "The crystal's structure or ground state is in some doubt; see the notes after the results.", "values": {"refractive_index_at_long_wavelengths": 1.8, "electronic_permittivity": 3.25, "refractive_index_at_589_nm": 1.84, "refractive_index_at_589_nm_by_polarisation": {"along c": 1.82, "along b": 1.85, "along a": 1.86}, "birefringence_at_long_wavelengths": 0.03, "birefringence_at_589_nm": 0.036, "abbe_number": 29, "onset_of_direct_absorption_at_1_per_μm_eV": 4.06, "onset_above_band_gap_eV": 0.05, "onset_of_direct_absorption_at_10_per_μm_eV": 4.84, "direct_absorption_at_589_nm_per_μm": 0, "efficiency_of_an_ideal_solar_cell_0.5_μm_thick_by_direct_absorption_percent": 0.0}, "structure": {"cell": {"a": 6.964, "b": 12.114, "c": 6.955, "beta": 90.19}, "sites": [["K", "2a", 0, 0, 0], ["Y", "2b", 0, 0.6665, 0.5], ["Co", "2b", 0, 0.3337, 0.5], ["Br", "4c", 0.1275, 0.4908, 0.7256], ["Br", "4c", 0.1693, 0.1886, 0.7223], ["Br", "4c", 0.1984, 0.8206, 0.7234]], "relaxed_in": "r²SCAN+U+rVV10 (U = 2.3 eV on Co)", "starting_structure": "a calculated one from the Alexandria database"}, "ground_state": {"method": "r²SCAN+U+rVV10", "program": "dft", "energy_above_hull_meV_per_atom": 38, "magnetic_order": "antiferromagnetic", "kind_of_order_is_decided_in_this_method": false}, "notes_on_the_results": {"notes": ["Every transition is moved up by 0.96 eV, which makes the least direct gap 4.05 eV, as in HSE06. The band gap in HSE06 is 4.01 eV, and without phonons nothing is absorbed between the two.", "The transition across r²SCAN+U+rVV10's least direct gap is weak: its Kane energy 2|p|²/m is 0.02 eV, as a mean over polarisations. The first transition at that point whose mean Kane energy is 1 eV or more lies 1.86 eV higher.", "Some polarisation reaches 1 per μm at 4.05 eV, and at 4.33 eV all of them do, a spread of 0.29 eV. The first polarisation lies at 19° from a and the last at 18° from c, 59° apart.", "Up to 11 eV, the mean ε₂, smoothed by 0.1 eV, has peaks of 2.8 at 6.7 eV, 4.9 at 8.3 eV and 4.3 at 9.8 eV.", "The remaining notes are on the crystal's structure and ground state.", "The crystal's relaxation began in space group P312 with 9 atoms in the primitive cell, and didn't keep that symmetry.", "The magnetic order is undecided, since the lowest states are too close to rank with confidence.", "The gap depends on the order: in r²SCAN+U+rVV10 and on the same k-points, another state, with a net moment of 3.0 μB per formula unit, has a gap that is 0.06 eV narrower."]}, "run_times": {"this_property": ["HSE06 single point with band energies (18 atoms, 8 k-points, bands at 5 k-points, spin-polarised): 2.4 min on 16 vCPUs (Intel Xeon).", "r²SCAN+U+rVV10 single point with independent-particle optics (18 atoms, 80 k-points, 40-point k-mesh for the optics, 200 bands, k·p interpolation between the k-points, spin-polarised): 1.8 min on 16 vCPUs (AMD EPYC).", "r²SCAN+U+rVV10 single point with independent-particle optics (18 atoms, 80 k-points, 1 k-point for the optics, 62 empty bands, spin-polarised): 2.9 min on 16 vCPUs (AMD EPYC).", "Together these used 1.9 vCPU-hours."]}}